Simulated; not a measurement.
{"formula": "Ag3AuIn2", "space_group": "Cmmm", "property": "plasma frequency and Fermi velocity", "method": {"name": "r²SCAN", "program": "The DFT code and BoltzTraP2 26.3.1", "known_error": "In our tests on 28 metals, its plasma frequencies missed the measured ones by 13% in the median and were mostly too high, most of all in the magnets Fe and FeSn, at 1.7 and 2.6 times the measured."}, "notes": ["BoltzTraP2 interpolated the bands from 2090 irreducible k-points. The sums over the Fermi surface are at 300 K, without spin–orbit coupling. The plasma frequency is Drude's, unscreened. All electrons are taken to have one mean free path λ, which isn't calculated. Correlations that make electrons heavier are left out."], "structure": {"cell": {"a": 4.166, "b": 12.746, "c": 4.292}, "sites": [["Ag", "2a", 0, 0, 0], ["Ag", "4i", 0, 0.3327, 0], ["Au", "2c", 0.5, 0, 0.5], ["In", "4j", 0, 0.1582, 0.5]], "relaxed_in": "r²SCAN", "starting_structure": "a calculated one from the Alexandria database"}, "values": {"plasma_frequency_eV": 8.21, "rms_fermi_velocity_1e5_m_per_s": 12.9, "resistivity_times_mean_free_path_1e-16_ohm_m2": 9.73, "lowest_plasma_frequency_eV": 7.85, "highest_plasma_frequency_eV": 8.6, "resistivity_times_mean_free_path_along_best_axis_1e-16_ohm_m2": 9.08, "resistivity_times_mean_free_path_along_worst_axis_1e-16_ohm_m2": 10.4}, "ground_state": {"method": "r²SCAN", "program": "dft", "energy_above_hull_meV_per_atom": 82, "magnetic_order": "none"}, "notes_on_the_results": {"notes": ["The plasma frequency is 8.60 eV along a, 8.18 along b and 7.85 along c, with a root mean square of 8.21. On their own k-mesh, these sums have 0.29 states per eV and atom at the Fermi level.", "The resistivity times λ is 9.08 × 10⁻¹⁶ Ω m² along a, 9.75 along b and 10.4 along c, with a harmonic mean of 9.73."]}, "run_times": {"this_property": ["r²SCAN single point with band energies (6 atoms, 400 k-points, bands at 122 k-points): 20 s on 4 vCPUs (AMD EPYC).", "r²SCAN single point with band energies, 7 runs (6 atoms, 400 k-points): from 6 s (bands at 318 k-points) to 14 s (bands at 1,045 k-points) on 16 vCPUs (AMD EPYC), summing to 84 s.", "BoltzTraP2, band interpolation and Boltzmann transport, 4 runs (6 atoms, 5 bands): from 9 s (318 irreducible k-points) to 35 s (2,090 irreducible k-points) on 4 vCPUs (AMD EPYC), summing to 64 s.", "Together these used 28 vCPU-minutes."]}}